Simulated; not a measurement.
{"formula": "Y2Ru5Al9", "space_group": "I4/mmm", "property": "optical response and colour of a metal", "method": {"name": "r²SCAN", "program": "dft", "known_error": "In our tests on 21 metals, its reflectance near 633 nm missed the measured one by 4 percentage points in the median, but by 19 to 28 in copper, TiN and AuAl₂, and in an earlier test by 38 in VN."}, "notes": ["The spectrum is that of independent particles, without local fields or spin–orbit coupling. The free electrons' damping isn't calculated, but taken as 0.1 eV. The transitions between bands are smeared by 0.1 eV, and their lifetimes, which would smooth peaks and dips, are left out.", "A reflectance is a flat surface's at normal incidence, and the colour is that of its mirror reflection in daylight. They and ε are means over polarisations. The film is free-standing and has that mean ε, and the sunlight is AM1.5G. The sphere is far smaller than the wavelength, and a value for a range is a mean over photon energy.", "The lowest plasmon is taken as the first energy at which ε₁ rises through zero with an ε₂ under 2, or under 5 if that zero is sharp. The strongest peak of energy loss can lie far higher. Over 8 eV ε₁ often grazes zero, so the plasmon can be many eV wide, and another zero could have counted. Its energy hasn't been tested against measurement."], "values": {"unscreened_plasma_energy_of_free_electrons_eV": 2.12, "least_unscreened_plasma_energy_over_polarisations_eV": 2.03, "polarisation_of_plasmon_and_onset": "along c", "lowest_plasmon_eV": 18.05, "interband_onset_eV": null, "reflectance_percent": {"450 nm": 44, "550 nm": 47, "633 nm": 50, "650 nm": 50}, "permittivity_at_633_nm": {"ε1": 7.9, "ε2": 22}, "interband_ε2": {"0.5 eV": 6.3, "0.75 eV": 15, "1 eV": 20, "1.25 eV": 28, "1.5 eV": 24, "2 eV": 21, "3 eV": 13, "5 eV": 11}, "colour_CIELAB": {"L*": 75, "a*": 1, "b*": 4, "C*": 4}, "sunlight_absorbed_by_an_opaque_piece_percent": 51, "daylight_through_a_10_nm_film_percent": 25, "width_of_hyperbolic_range_eV": 0.0, "absorption_of_a_small_sphere_in_water_um2_per_um3": {"400 to 700 nm": 13, "700 to 1350 nm": 3.8}, "mean_interband_ε2_from_800_to_2500_nm": 20}, "structure": {"cell": {"a": 6.148, "c": 13.316}, "sites": [["Y", "4c", 0, 0.5, 0], ["Ru", "2a", 0, 0, 0], ["Ru", "4d", 0, 0.5, 0.25], ["Ru", "4e", 0, 0, 0.3167], ["Al", "2b", 0, 0, 0.5], ["Al", "16m", 0.2108, 0.2108, 0.1511]], "relaxed_in": "r²SCAN", "starting_structure": "a calculated one, made by putting other elements into a structure from the Materials Project or the Crystallography Open Database and relaxing it with the learned potential PET-OMat"}, "ground_state": {"method": "r²SCAN", "program": "dft", "energy_above_hull_meV_per_atom": 4, "magnetic_order": "none"}, "notes_on_the_results": {"notes": ["The free electrons' plasma energy is 2.12 eV (2.0 across c and 2.3 along c). The plasmon is given for light polarised along c, where the crystal conducts best. That polarisation's ε₁ first rises through zero at 0.35 eV, but with an ε₂ of 14 that is too damped to count as a plasmon. The lowest zero that is sharp, or has little loss, is the plasmon at 18.05 eV.", "Up to 8 eV, the mean ε₂ of the transitions between bands has a local peak of 28 at 1.3 eV. For light polarised along c, the ε₂ of the transitions between bands is already over 1 at 0.3 eV, the lowest energy that is looked at, so no onset is given. A clear window, in which it stays under 1 just above the plasmon, is looked for only where the plasmon lies under 5 eV.", "At 633 nm, depending on the polarisation, it reflects 47% across c and 56% along c, a contrast of 9 points.", "The absorption of a small sphere of it in water has no strong, clear peak between 0.5 and 5 eV, but rises to 42 μm² per μm³ by 5 eV. The sphere's plasmon needs ε₁ near −3.5 and a small ε₂.", "From 3.90 eV to 6.02 eV, ε₁ is negative for one polarisation and positive for another, and that is the widest of several such stretches. But to count as hyperbolic it has to be larger in size than ε₂ in both, and no such range is 0.05 eV wide. Within that stretch it comes nearest at 5.12 eV, where ε is 2.0 + 11i across c and −1.7 + 9.8i along c."]}, "run_times": {"this_property": ["r²SCAN single point with independent-particle optics (16 atoms, 245 k-points, 176 bands, k·p interpolation between the k-points): 1.8 min on 4 vCPUs (AMD EPYC)."]}}